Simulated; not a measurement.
{"formula": "Nb3AsP6O24", "space_group": "R3", "property": "spin–orbit splittings at the band edges", "method": {"name": "r²SCAN with spin–orbit coupling", "program": "dft", "known_error": "In our tests on 11 semiconductors with no atom heavier than tellurium, r²SCAN's split-off energies were typically 5% under the measured ones (in Carrier and Wei, arXiv:cond-mat/0403409), while its gaps are usually too narrow, and its spin splittings have had only one test against measurement (Sakano et al., arXiv:1205.3005)."}, "notes": ["The bands, and so the gap, were made self-consistent with spin–orbit coupling, with no atom moved.", "Coordinates of k are in the reciprocal axes of the conventional cell.", "The remaining notes are on the crystal's structure and ground state.", "The gap in r²SCAN is typically 20 to 30% too narrow, by our tests."], "structure": {"cell": {"a": 8.66, "c": 22.363}, "sites": [["Nb", "3a", 0, 0, 0], ["Nb", "3a", 0, 0, 0.2161], ["Nb", "3a", 0, 0, 0.4956], ["As", "3a", 0, 0, 0.7098], ["P", "9b", 0.0089, 0.7293, 0.1059], ["P", "9b", 0.0543, 0.3866, 0.2735], ["O", "9b", 0.0207, 0.1952, 0.5493], ["O", "9b", 0.02, 0.8307, 0.1639], ["O", "9b", 0.069, 0.8625, 0.053], ["O", "9b", 0.0799, 0.8396, 0.7645], ["O", "9b", 0.1456, 0.4718, 0.9299], ["O", "9b", 0.1565, 0.6788, 0.113], ["O", "9b", 0.1797, 0.4495, 0.6199], ["O", "9b", 0.1858, 0.4516, 0.3247]], "relaxed_in": "r²SCAN", "starting_structure": "a guess, made by putting other elements into another crystal's structure, and relaxing or resizing it with learned potentials"}, "values": {"r²SCAN_gap_without_the_coupling_eV": 2.33, "r²SCAN_gap_with_the_coupling_eV": 2.32, "valence_top_at": "Γ", "conduction_bottom_at": "zone-boundary point k = (0, 0, 1.5)", "valence_spin_splitting_meV": 0, "valence_spin_splitting_coefficient_α_eV_Å": "under 0.05", "conduction_spin_splitting_meV": 0, "conduction_spin_splitting_coefficient_α_eV_Å": "under 0.05"}, "ground_state": {"method": "r²SCAN", "program": "dft", "energy_above_hull_meV_per_atom": 0, "magnetic_order": "none"}, "notes_on_the_results": {"notes": ["Without the coupling, neither edge is a threefold level that lies clear of the other bands, so no split-off energy is given.", "Spins at the valence edge: the band's two branches lie within 1 meV of each other. Near Γ they have no splitting that is linear in k, or one with a coefficient under 0.05 eV Å.", "Spins at the conduction edge: the band's two branches lie within 1 meV of each other. Near the zone-boundary point k = (0, 0, 1.5) they have no splitting that is linear in k, or one with a coefficient under 0.05 eV Å. The fit gives about 0.036, which is too small to be resolved here."]}, "run_times": {"this_property": ["r²SCAN+SOC single point with band energies (34 atoms, 25 k-points, with a search for the band edges over many further k-points): 1.9 min on 16 vCPUs (AMD EPYC)."]}}